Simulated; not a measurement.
{"formula": "Ca3Zr3WN8", "space_group": "R-3m", "property": "orbital make-up of the electronic states", "method": {"name": "r²SCAN, with Löwdin's projections of the states", "program": "our DFT code", "known_error": "In our tests on 61 crystals, our DFT code and VASP agreed within 0.05 eV on a centre and 1 point on a share nine times in ten, but another choice of orbitals often changes a share by 10 to 60% of itself, and typically moves a centre by 0.1 eV, or by 0.3 for an early metal's d and 0.7 for a metal's p."}, "notes": ["Our DFT code projects the states on free atoms' orbitals, made orthogonal by Löwdin's method, and our own script averages over energy, so counts and shares are approximate.", "A shell's centre is the mean energy of the middle 80% of its filled states, over all its element's atoms, and its marks are the means around their 10% and 90% points. Its count includes its share of the bonds, so a formally empty shell has one too.", "What a shell has below the lowest energy that is counted, as in the 2s bands of N, O and F, is left out, so its count can be short.", "Energies are from the valence-band top, and states are counted down to −12 eV. A shell may have gaps between its marks, so its centre is a mean and needn't be a level. Weight in a distant band can pull a mark far out, and the centre too.", "The shares of the highest filled and the lowest empty state are means over any states that are degenerate with them. Those within 0.3 eV can differ, since a flatter band nearby can outweigh that state.", "The rest of the states lies in shells that aren't named, such as most elements' outer s, or in no orbital, as between the atoms. Most metals' empty p shells aren't projected on, so their neighbours' counts and shares take in part of that weight.", "The empty d shell of Ca is projected on for the shares, and not for the counts.", "The d shell of Ca is wide enough to take in part of the neighbours' states, so its weight in the filled states can be too high.", "These states are calculated without spin–orbit coupling, which would split W 5d."], "structure": {"cell": {"a": 6.464, "c": 16.846}, "sites": [["Ca", "9d", 0.5, 0, 0.5], ["Zr", "9e", 0.5, 0, 0], ["W", "3a", 0, 0, 0], ["N", "6c", 0, 0, 0.2621], ["N", "18h", 0.1543, 0.8457, 0.0664]], "relaxed_in": "r²SCAN", "starting_structure": "a calculated one from the Alexandria database"}, "values": {"filled_shells": {"Zr 4d": {"electrons_per_atom": 2.0, "centre_eV": -3.02, "lower_mark_eV": -4.4, "upper_mark_eV": -1.5}, "W 5d": {"electrons_per_atom": 3.4, "centre_eV": -4.07, "lower_mark_eV": -4.8, "upper_mark_eV": -2.7}, "N 2p": {"electrons_per_atom": 4.3, "centre_eV": -2.37, "lower_mark_eV": -4.2, "upper_mark_eV": -0.7}}, "shares_within_0.3_eV_of_the_valence_band_top_percent": {"N 2p": 92, "Ca 3d": 3, "Zr 4d": 2, "W 5d": 1, "the rest": 3}, "shares_within_0.3_eV_of_the_conduction_band_bottom_percent": {"Zr 4d": 39, "Ca 3d": 22, "W 5d": 19, "N 2p": 18, "the rest": 2}, "shares_of_the_highest_filled_state_percent": {"N 2p": 97, "the rest": 3}, "shares_of_the_lowest_empty_state_percent": {"Zr 4d": 42, "Ca 3d": 25, "W 5d": 19, "N 2p": 13, "the rest": 1}}, "ground_state": {"method": "r²SCAN", "program": "our DFT code", "energy_above_hull_meV_per_atom": 50, "magnetic_order": "none"}, "notes_on_the_results": {"notes": ["The remaining notes are on the crystal's structure and ground state.", "At its size, the gap in r²SCAN is typically 20 to 40% too narrow, by our tests, and can be under half the real one."]}, "run_times": {"this_property": ["Our DFT code, r²SCAN single point with density of states, 2 runs (15 atoms, 6×6×6 k-mesh, 11×11×11 k-mesh for the density of states): 13 to 18 s each on 16 vCPUs (AMD EPYC).", "Of these, the runs added for the analysis of the shells (methods run: r²SCAN) used 4.8 vCPU-minutes.", "Of these, the runs added for the analysis of the band edges (methods run: r²SCAN) used 3.5 vCPU-minutes.", "A calculation may also rest on runs that weren't added for it."]}}